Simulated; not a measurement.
{"formula": "HgTe", "space_group": "F-43m", "property": "the elastic constants, and the bulk, shear and Young's moduli", "method": {"name": "small strains, starting from the crystal as relaxed in PBEsol", "program": "our DFT code", "run_in": "PBEsol", "as_run": ["Our DFT code strained the relaxed crystal, in PBEsol."], "in_general": "The cell is strained slightly along each independent direction, its atoms are relaxed, and the elastic constants are read from the stresses, in the ground state's own method and magnetic order. The moduli are Hill's means for a dense polycrystal at 0 K. They say how a perfect crystal gives at first, and nothing of when it yields or breaks. Our DFT code, VASP or ABINIT gives the forces and stresses, and our own scripts fit the constants to them. Outside our DFT code they also relax the atoms, and they correct VASP's stress for its cutoff."}, "notes": ["Our DFT code strained the relaxed crystal, in PBEsol."], "values": {"bulk_modulus_in_GPa": 42, "shear_modulus_in_GPa": 14, "Young's_modulus_in_GPa": 38}, "structure": {"cell": {"a": 6.509}, "sites": [["Hg", "4a", 0, 0, 0], ["Te", "4c", 0.25, 0.25, 0.25]], "relaxed_in": "PBEsol", "starting_structure": "a measured one from the Crystallography Open Database"}, "notes_on_the_results": {"notes": ["Elastic constants in GPa (atoms relaxed under strains of about 2%): C₁₁ = 52.6, C₁₂ = 36.8, C₄₄ = 21.1.", "A polycrystal, by Hill's mean: bulk modulus 42.1 GPa, shear modulus 14.2 GPa, Young's modulus 38.4 GPa, Poisson's ratio 0.35."]}, "run_times": {"this_calculation": ["Our DFT code, PBEsol relaxation in a fixed cell for the elastic constants, 2 runs (2 atoms, 18×18×18 k-mesh, 3 steps): 52 to 59 s each on 16 vCPUs (Intel Xeon)."]}}